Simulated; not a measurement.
{"formula": "La4Sn2O", "space_group": "I4/mmm", "property": "orbital make-up of the electronic states", "method": {"name": "r²SCAN, with Löwdin's projections of the states", "program": "our DFT code", "known_error": "In our tests on 61 crystals, our DFT code and VASP agreed within 0.05 eV on a centre and 1 point on a share nine times in ten, but another choice of orbitals often changes a share by 10 to 60% of itself, and typically moves a centre by 0.1 eV, or by 0.3 for an early metal's d and 0.7 for a metal's p."}, "notes": ["Our DFT code projects the states on free atoms' orbitals, made orthogonal by Löwdin's method, and our own script averages over energy, so counts and shares are approximate.", "A shell's centre is the mean energy of the middle 80% of its filled states, over all its element's atoms, and its marks are the means around their 10% and 90% points. Its count includes its share of the bonds, so a formally empty shell has one too.", "What a shell has below the lowest energy that is counted, as in the 2s bands of N, O and F, is left out, so its count can be short.", "Energies are from the Fermi level, and states are counted down to −12 eV, or −17 for Sn 5s. A shell may have gaps between its marks, so its centre is a mean and needn't be a level. Weight in a distant band can pull a mark far out, and the centre too.", "Densities of states are of both spins, and are converged to about 5%, except beside narrow peaks and in dips. Those at the Fermi level are averaged over about 0.1 eV, so beside a steep edge they take in its tail.", "The rest of the states lies in shells that aren't named, such as most elements' outer s, or in no orbital, as between the atoms. Most metals' empty p shells aren't projected on, so their neighbours' counts and shares take in part of that weight.", "The d shell of La is wide enough to take in part of the neighbours' states, so its weight in the filled states and at the Fermi level can be too high.", "The f shell of La is empty in the free atom, so its count is mixed in from other states, and its weight in the filled states and at the Fermi level depends much on the projection.", "These states are calculated without spin–orbit coupling, which would split Sn 5p.", "The remaining notes are on the crystal's structure and ground state.", "r²SCAN can give a metal moments that are too large, or that the real one lacks, and can choose the wrong order."], "structure": {"cell": {"a": 4.851, "c": 17.877}, "sites": [["La", "4c", 0, 0.5, 0], ["La", "4e", 0, 0, 0.1767], ["Sn", "4e", 0, 0, 0.3624], ["O", "2a", 0, 0, 0]], "relaxed_in": "r²SCAN", "starting_structure": "a calculated one from the Alexandria database"}, "values": {"filled_shells": {"La 5d": {"electrons_per_atom": 1.9, "centre_eV": -1.95, "lower_mark_eV": -6.3, "upper_mark_eV": -0.2}, "La 4f": {"electrons_per_atom": 0.2, "centre_eV": -2.02, "lower_mark_eV": -5.5, "upper_mark_eV": -0.2}, "Sn 5s": {"electrons_per_atom": 1.4, "centre_eV": -6.93, "lower_mark_eV": -7.2, "upper_mark_eV": -6.4}, "Sn 5p": {"electrons_per_atom": 3.1, "centre_eV": -1.58, "lower_mark_eV": -2.5, "upper_mark_eV": -0.8}, "O 2p": {"electrons_per_atom": 4.7, "centre_eV": -5.23, "lower_mark_eV": -6.0, "upper_mark_eV": -4.2}}, "states_at_the_fermi_level_per_eV_per_atom": 0.47, "mean_states_per_eV_per_atom_in_ranges_from_the_fermi_level": {"−1.5 to 0 eV": 0.69, "−0.3 to 0 eV": 0.7, "0 to 0.3 eV": 0.49, "0 to 1.5 eV": 1.19}, "shares_at_the_fermi_level_percent": {"La 5d": 77, "Sn 5p": 10, "La 4f": 9, "the rest": 4}, "states_at_the_fermi_level_per_eV_per_atom_of_its_element": {"La 5d": 0.63, "La 4f": 0.075, "Sn 5s": 0.003, "Sn 5p": 0.16, "O 2p": 0.014}}, "ground_state": {"method": "r²SCAN", "program": "our DFT code", "energy_above_hull_meV_per_atom": 34, "magnetic_order": "ferromagnetic"}, "notes_on_the_results": {"notes": ["Within 1.5 eV of the Fermi level the density of states, per eV and atom and averaged over about 0.1 eV, is highest (4.48) at the upper end of that range. Within 1.5 eV of the Fermi level it is lowest (0.17) at −0.50 eV."]}, "run_times": {"this_property": ["Our DFT code, r²SCAN single point with density of states (7 atoms, 8×8×8 k-mesh, 14×14×14 k-mesh for the density of states, spin-polarised): 58 s on 16 vCPUs (AMD EPYC)."]}}